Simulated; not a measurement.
{"material": "amorphous SiO₂/largely crystalline HfO₂ with an oxide layer of 50% B and 50% Mg", "family": "dipole layers between amorphous silica and largely crystalline hafnia", "design": {"dopant": "Mg", "codopant": "B", "share": 50}, "added_cations_1e14_per_cm2": {"B": 3.63, "Mg": 3.63}, "method": "Learned potentials made this structure. NEP89 quenched the two films, and PET-MAD relaxed them, and then, with every mass set to 25 u, melted the middle of the stack at 5000 K, held it at 3200 K for 4.5 ps, cooled it to 1400 K in 9 ps and then to 100 K, and relaxed it. r²SCAN at 500 eV (PAW, Γ point, dipole correction) then relaxed it for up to 12 steps, towards 0.12 eV/Å. Atoms tagged 0 stayed where the potentials put them, and those tagged 2 moved as one body. The undoped stacks' and crystalline oxides' values were calculated beforehand in the DFT code, with the same PAW files. A threshold shift is the vacuum step of a blank, which is the same stack with a layer of HfO₂, less this stack's.", "check_against_measurements": "This method missed its check: for six elements, differences between mean shifts were 0.32 V off, where 0.25 was allowed and predicting no change gives 0.44. That supports a large change's direction, and not its size. The other quantities are unchecked.", "limits": "There is no silicon channel, gate metal or fixed charge, and the layer was put at the interface by hand. The potentials have no explicit long-range electrostatics. PET-MAD's energies favour large dipoles more than r²SCAN's do, so it probably exaggerates differences between layers. The slab's free faces can set its gap. The melt's height is fixed by an assumed volume for each oxide, which the added thickness mostly repeats.", "note": "This is one small glass. Its step scatters from glass to glass by 0.6 to 1.2 V, depending on the layer, so only the mean of many is a prediction. A state's shares are as the DFT code divides it among the atoms, and another division would give other shares.", "zero_of_the_shifts": "The blank only adds HfO₂ to HfO₂, which should shift nothing, yet its vacuum step lies 0.26 ± 0.05 V from that of the stack with no layer, for an unknown cause. So the zero of these shifts is unsure by about that much, and those from the blank were mostly more negative than the measured ones. This layer's mean shift is negative from the blank and positive from the stack with no layer, so the calculation doesn't show which way it moves a threshold.", "threshold_shift_of_all_cells_V": {"mean": -0.23, "standard_error": 0.079, "cells": 127, "mean_from_the_stack_with_no_layer": 0.039}, "r2SCAN": {"vacuum_step_hafnia_less_silica_eV": -2.371, "slab_gap_eV": 3.256, "highest_filled_state_shares": {"Si": 0.04, "O": 0.94, "Hf": 0.01, "Mg": 0.01, "B": 0.0}, "lowest_empty_state_shares": {"Si": 0.0, "O": 0.41, "Hf": 0.58, "Mg": 0.0, "B": 0.0}, "threshold_shift_V": 0.766, "largest_force_left_eV_per_angstrom": 0.114, "dopants": {"B": {"effective_coordination_number": 3.2, "oxygen_bond_angstrom": 1.4, "share_of_its_oxygens_on_Si": 0.23, "share_of_its_oxygens_on_Hf": 0.77}, "Mg": {"effective_coordination_number": 4.34, "oxygen_bond_angstrom": 2.039, "share_of_its_oxygens_on_Si": 0.25, "share_of_its_oxygens_on_Hf": 0.69}}, "Si_O_Si_bridges": 43, "oxygens_on_one_Si": 10, "O_O_bonds": 0}, "structure_from_the_learned_potentials": {"cell_angstrom": [10.5, 10.5, 29.0], "elements": "Si Si O O Si O O Si O Si Si Si O O O O Si Si O O O O Si O O O O O Si O Si O O O O O Si O Si O Si O O O O O O O O O Si O Si Si Si Si O Si O O O O O Si Si O O O O O O Si O Hf O Hf O O O O O O O O O Hf O Hf Hf O O O O O O Hf Hf O Hf Hf O O O O O O Hf Hf O Hf Hf Hf O O Hf O Hf O O Hf O Hf O O Hf Hf O Hf O O O O O O Hf O O O O Hf O Hf O O O Mg Mg O O O O Mg B O B B Mg B O O O O", "tags": "011000010001101000101101010110100101011010111000000101110001111011010101222121111121211212211212111121122221112122212222222212112221112211221111111111111111111111", "positions_angstrom": [[4.136, 7.156, 6.64], [7.143, 9.012, 12.365], [8.981, 1.766, 13.49], [8.192, 3.64, 8.959], [0.783, 10.255, 6.292], [3.46, 0.611, 9.324], [5.888, 6.121, 8.859], [3.177, 4.824, 12.897], [10.328, 5.417, 8.237], [1.398, 2.364, 6.786], [1.23, 7.497, 6.211], [7.708, 1.347, 12.524], [7.613, 7.716, 11.524], [1.045, 3.868, 6.362], [3.324, 2.461, 10.876], [9.166, 0.664, 9.157], [3.33, 0.616, 7.717], [4.938, 7.411, 9.256], [3.438, 3.471, 13.768], [4.761, 0.127, 7.178], [2.337, 7.953, 14.983], [9.226, 7.278, 14.882], [5.347, 4.935, 7.837], [3.223, 10.205, 11.638], [4.253, 4.158, 8.746], [7.109, 8.611, 13.916], [7.31, 9.97, 7.393], [1.279, 6.538, 10.229], [8.686, 6.633, 11.035], [4.71, 5.647, 6.521], [7.494, 3.712, 10.429], [0.608, 2.029, 8.167], [0.932, 1.259, 5.657], [1.173, 0.683, 10.397], [3.703, 7.352, 8.199], [4.014, 4.82, 11.476], [5.804, 9.42, 7.462], [5.907, 3.454, 10.401], [7.936, 8.1, 15.226], [8.168, 1.87, 7.012], [0.001, 1.53, 9.65], [9.794, 10.191, 6.889], [0.927, 2.253, 13.279], [5.708, 9.521, 11.87], [1.598, 4.983, 12.401], [0.265, 6.257, 5.768], [1.03, 7.616, 7.841], [5.348, 8.243, 6.394], [2.071, 10.156, 7.311], [5.714, 8.797, 8.965], [7.937, 3.423, 7.385], [10.24, 2.591, 10.888], [8.584, 0.428, 7.636], [2.754, 0.915, 10.689], [4.313, 3.69, 10.351], [1.077, 6.425, 11.839], [6.418, 3.913, 7.208], [10.377, 4.962, 6.675], [2.784, 7.264, 5.784], [4.285, 7.694, 10.747], [9.944, 6.551, 12.1], [7.855, 2.422, 11.335], [9.516, 4.156, 13.007], [0.256, 6.779, 9.006], [4.215, 8.926, 11.866], [7.94, 5.191, 10.947], [2.973, 2.084, 7.087], [9.341, 7.245, 9.665], [0.846, 8.879, 5.441], [8.168, 9.511, 16.072], [8.918, 4.305, 6.43], [10.079, 2.774, 12.551], [3.585, 0.252, 23.495], [10.204, 7.249, 22.031], [6.071, 2.0, 21.731], [8.897, 5.437, 19.26], [6.068, 5.499, 21.738], [2.444, 10.474, 19.604], [6.628, 1.946, 18.795], [2.458, 7.487, 19.611], [4.23, 7.309, 17.472], [2.799, 9.447, 17.418], [0.819, 8.998, 21.739], [6.736, 2.226, 16.06], [0.817, 5.5, 21.744], [3.162, 9.633, 15.423], [2.485, 5.647, 17.587], [2.292, 2.0, 23.123], [7.038, 0.186, 17.081], [8.833, 3.748, 23.5], [8.794, 2.005, 21.536], [7.247, 4.934, 18.225], [5.211, 0.281, 19.879], [3.547, 2.007, 21.539], [5.236, 0.018, 15.912], [10.204, 3.75, 22.028], [2.884, 3.549, 17.716], [2.241, 3.992, 19.648], [2.086, 2.23, 14.815], [8.878, 1.737, 19.231], [6.069, 8.999, 21.736], [10.283, 6.817, 19.895], [9.606, 3.634, 19.875], [3.545, 8.998, 21.542], [3.582, 3.749, 23.498], [8.791, 5.498, 21.543], [2.29, 5.498, 23.128], [3.706, 8.891, 19.169], [9.532, 4.27, 15.814], [7.019, 8.911, 19.819], [2.29, 8.998, 23.126], [1.229, 0.169, 18.02], [8.833, 0.252, 23.49], [8.832, 7.249, 23.501], [7.539, 8.998, 23.124], [7.795, 7.245, 19.145], [10.207, 0.25, 22.023], [6.392, 3.748, 23.549], [3.542, 5.498, 21.541], [7.541, 2.0, 23.12], [3.582, 7.248, 23.496], [4.957, 0.25, 22.025], [6.394, 0.251, 23.549], [1.142, 3.748, 23.555], [1.504, 5.842, 19.431], [7.539, 5.498, 23.126], [10.478, 5.115, 17.863], [5.117, 1.711, 14.831], [1.144, 0.25, 23.549], [1.142, 7.251, 23.559], [6.391, 7.25, 23.552], [10.362, 0.526, 19.724], [1.661, 2.011, 18.172], [9.001, 1.586, 17.277], [4.954, 3.749, 22.024], [8.793, 8.996, 21.541], [4.367, 2.42, 18.959], [3.924, 8.472, 13.407], [0.819, 2.001, 21.736], [4.954, 7.247, 22.025], [8.053, 10.33, 12.079], [6.209, 6.763, 17.845], [5.268, 7.585, 19.916], [7.974, 10.384, 18.995], [3.828, 2.635, 16.199], [2.32, 1.953, 20.042], [9.594, 5.589, 14.188], [1.539, 0.494, 15.908], [6.932, 7.153, 16.131], [6.323, 1.541, 13.295], [3.403, 0.799, 14.205], [8.689, 2.508, 15.487], [2.849, 7.45, 13.727], [6.061, 9.048, 18.034], [0.082, 4.379, 16.658], [3.773, 6.054, 17.452], [6.087, 3.467, 17.567], [5.37, 1.541, 19.254], [4.725, 5.023, 17.5], [1.285, 3.724, 16.284], [1.854, 7.558, 12.641], [3.456, 6.123, 13.808]]}, "structure_after_r2SCAN": {"cell_angstrom": [10.5, 10.5, 29.0], "elements": "Si Si O O Si O O Si O Si Si Si O O O O Si Si O O O O Si O O O O O Si O Si O O O O O Si O Si O Si O O O O O O O O O Si O Si Si Si Si O Si O O O O O Si Si O O O O O O Si O Hf O Hf O O O O O O O O O Hf O Hf Hf O O O O O O Hf Hf O Hf Hf O O O O O O Hf Hf O Hf Hf Hf O O Hf O Hf O O Hf O Hf O O Hf Hf O Hf O O O O O O Hf O O O O Hf O Hf O O O Mg Mg O O O O Mg B O B B Mg B O O O O", "tags": "011000010001101000101101010110100101011010111000000101110001111011010101222121111121211212211212111121122221112122212222222212112221112211221111111111111111111111", "positions_angstrom": [[4.136, 7.156, 6.64], [7.226, 8.933, 12.224], [9.248, 1.476, 13.196], [8.192, 3.64, 8.959], [0.783, 10.255, 6.292], [3.46, 0.611, 9.324], [5.888, 6.121, 8.859], [3.149, 4.922, 12.821], [10.328, 5.417, 8.237], [1.398, 2.364, 6.786], [1.23, 7.497, 6.211], [7.915, 1.171, 12.29], [7.51, 7.576, 11.406], [1.045, 3.868, 6.362], [3.322, 2.481, 10.862], [9.166, 0.664, 9.157], [3.33, 0.616, 7.717], [4.938, 7.411, 9.256], [3.492, 3.583, 13.622], [4.761, 0.127, 7.178], [2.394, 8.002, 14.947], [9.641, 7.286, 14.636], [5.347, 4.935, 7.837], [3.264, 10.234, 11.623], [4.253, 4.158, 8.746], [7.394, 8.58, 13.779], [7.31, 9.97, 7.393], [1.292, 6.559, 10.221], [8.67, 6.562, 10.99], [4.71, 5.647, 6.521], [7.492, 3.662, 10.418], [0.608, 2.029, 8.167], [0.932, 1.259, 5.657], [1.172, 0.678, 10.402], [3.703, 7.352, 8.199], [3.861, 4.92, 11.345], [5.804, 9.42, 7.462], [5.888, 3.521, 10.518], [8.359, 8.095, 15.01], [8.168, 1.87, 7.012], [0.014, 1.529, 9.627], [9.794, 10.191, 6.889], [1.104, 2.273, 13.242], [5.774, 9.506, 11.869], [1.511, 5.086, 12.495], [0.265, 6.257, 5.768], [1.03, 7.616, 7.841], [5.348, 8.243, 6.394], [2.071, 10.156, 7.311], [5.714, 8.797, 8.965], [7.937, 3.423, 7.385], [10.327, 2.657, 10.84], [8.584, 0.428, 7.636], [2.758, 0.935, 10.681], [4.29, 3.722, 10.343], [1.063, 6.515, 11.82], [6.418, 3.913, 7.208], [10.377, 4.962, 6.675], [2.784, 7.264, 5.784], [4.287, 7.715, 10.741], [9.928, 6.504, 12.059], [7.9, 2.287, 11.141], [9.468, 3.89, 13.207], [0.256, 6.779, 9.006], [4.265, 8.965, 11.821], [8.014, 5.086, 10.992], [2.973, 2.084, 7.087], [9.334, 7.224, 9.653], [0.846, 8.879, 5.441], [8.63, 9.516, 15.818], [8.918, 4.305, 6.43], [10.222, 2.675, 12.5], [4.187, 0.238, 23.261], [10.807, 7.235, 21.798], [6.673, 1.986, 21.498], [9.462, 5.455, 19.056], [6.671, 5.485, 21.505], [3.036, 10.478, 19.432], [7.224, 1.979, 18.654], [3.077, 7.463, 19.426], [4.777, 7.315, 17.243], [3.287, 9.407, 17.253], [1.422, 8.984, 21.506], [7.183, 2.236, 15.888], [1.42, 5.486, 21.511], [3.418, 9.602, 15.251], [3.032, 5.654, 17.365], [2.894, 1.986, 22.89], [7.573, 0.191, 16.874], [9.436, 3.734, 23.266], [9.396, 1.991, 21.302], [7.769, 4.918, 18.117], [5.787, 0.3, 19.658], [4.149, 1.993, 21.306], [5.699, -0.032, 15.836], [10.807, 3.736, 21.795], [3.403, 3.566, 17.49], [2.796, 3.996, 19.44], [2.429, 2.223, 14.658], [9.422, 1.769, 18.97], [6.672, 8.985, 21.502], [10.864, 6.837, 19.701], [10.178, 3.635, 19.649], [4.148, 8.984, 21.309], [4.185, 3.735, 23.264], [9.394, 5.484, 21.31], [2.893, 5.484, 22.894], [4.287, 8.901, 18.945], [9.992, 4.344, 15.729], [7.628, 8.909, 19.586], [2.893, 8.984, 22.893], [1.758, 0.156, 17.883], [9.436, 0.238, 23.256], [9.434, 7.235, 23.268], [8.142, 8.984, 22.89], [8.401, 7.265, 18.888], [10.81, 0.236, 21.789], [6.994, 3.734, 23.316], [4.144, 5.484, 21.308], [8.144, 1.986, 22.886], [4.184, 7.234, 23.263], [5.56, 0.236, 21.792], [6.997, 0.237, 23.316], [1.744, 3.734, 23.322], [2.073, 5.856, 19.224], [8.142, 5.484, 22.893], [11.036, 5.184, 17.699], [5.536, 1.588, 14.774], [1.747, 0.236, 23.316], [1.744, 7.237, 23.326], [6.994, 7.236, 23.318], [10.907, 0.532, 19.497], [2.25, 1.99, 17.969], [9.466, 1.652, 17.023], [5.556, 3.735, 21.79], [9.396, 8.982, 21.308], [4.959, 2.434, 18.706], [3.976, 8.509, 13.361], [1.422, 1.987, 21.502], [5.557, 7.233, 21.792], [8.174, 10.165, 11.766], [6.736, 6.735, 17.686], [5.875, 7.55, 19.688], [8.557, 10.386, 18.752], [4.249, 2.662, 15.95], [2.926, 1.962, 19.816], [9.947, 5.531, 14.052], [1.911, 0.441, 15.786], [7.428, 7.126, 15.966], [6.612, 1.382, 13.172], [3.776, 0.818, 14.086], [9.079, 2.662, 15.146], [2.859, 7.506, 13.685], [6.607, 9.051, 17.862], [0.576, 4.416, 16.516], [4.317, 6.061, 17.212], [6.628, 3.473, 17.41], [5.954, 1.56, 19.054], [5.274, 5.027, 17.248], [1.737, 3.714, 16.155], [1.856, 7.648, 12.601], [3.479, 6.201, 13.727]]}, "run_times": ["melt and quench of 2 cells with the learned potential PET-MAD, 64 runs (162 atoms): 2,674 to 4,575 s each on 4 vCPUs (AMD EPYC, Intel Xeon).", "r²SCAN relaxation, 128 runs (162 atoms): 99 to 1,332 s each on 16 vCPUs (AMD EPYC, Intel Xeon).", "HSE06 single point, 4 runs (162 atoms): 365 to 832 s each on 16 vCPUs (AMD EPYC, Intel Xeon)."]}